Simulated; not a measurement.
{"material": "amorphous Ge₂₈Se₄₉Te₂₃", "nominal_atomic_percent": {"Ge": 28.0, "Se": 49.0, "Te": 23.0}, "how_its_cells_were_made": "A learned potential (a NEP) cooled 6 melts of about 100 atoms (starting temperature 1200 K) at 0.7 K/ps, under 0.3 GPa, and another, PET-MAD, annealed them. VASP, in r²SCAN+rVV10 without spin, then relaxed each glass's atoms and volume at 0 K. The melts were cooled under a load, which was chosen to bring six trial glasses near their measured densities. So fast a quench leaves more disorder than a real glass has, and the composition may really crystallise or unmix.", "cell": "Number 5 of 6. One cell's values scatter about the glass's.", "atoms_in_the_cell": {"Ge": 28, "Se": 49, "Te": 23}, "structure": {"method": "A learned potential's quench, last relaxed in r²SCAN+rVV10 by our DFT code.", "cubic_cell_side_angstrom": 14.733, "positions_angstrom": {"Ge": [[2.04, 14.63, 13.47], [10.63, 6.96, 14.21], [7.44, 13.11, 5.04], [7.63, 11.66, 1.44], [1.48, 2.72, 9.29], [0.63, 9.08, 8.45], [11.75, 5.22, 4.23], [0.7, 2.64, 11.6], [3.3, 7.48, 3.61], [3.63, 1.2, 1.69], [5.28, 13.56, 14.37], [14.7, 3.47, 4.33], [14.34, 11.86, 3.43], [6.73, 1.63, 9.03], [10.42, 1.44, 8.98], [10.77, 12.54, 3.41], [9.17, 2.1, 11.72], [3.2, 11.34, 2.78], [4.78, 7.49, 11.26], [3.79, 3.07, 4.08], [1.38, 6.03, 10.56], [7.44, 12.52, 8.54], [11.8, 8.97, 8.17], [9.89, 7.75, 6.1], [13.84, 1.12, 7.13], [7.19, 9.71, 9.81], [0.71, 9.07, 1.34], [8.35, 6.95, 3.26]], "Se": [[0.19, 13.78, 12.33], [3.62, 12.99, 12.8], [5.42, 1.13, 0.15], [8.99, 5.31, 14.67], [14.54, 6.92, 9.05], [4.42, 9.58, 3.82], [6.1, 10.64, 7.9], [1.86, 14.49, 1.12], [10.05, 9.96, 6.89], [6.93, 2.69, 11.18], [5.21, 12.62, 1.96], [14.55, 3.66, 1.99], [11.76, 0.07, 7.64], [14.31, 9.48, 3.35], [2.62, 2.12, 12.92], [8.91, 13.34, 6.87], [13.8, 5.46, 5.29], [9.7, 14.72, 10.73], [10.81, 6.6, 11.86], [11.54, 11.64, 1.34], [5.08, 2.76, 7.85], [7.67, 7.23, 5.62], [5.84, 9.55, 11.78], [11.88, 9.62, 10.44], [2.28, 10.74, 0.68], [7.17, 13.05, 13.03], [3.24, 3.53, 1.8], [2.92, 4.63, 9.43], [8.69, 11.24, 3.82], [5.95, 14.12, 9.42], [10.0, 4.04, 5.31], [12.57, 12.36, 4.99], [0.09, 4.87, 12.2], [13.69, 9.53, 6.86], [7.86, 0.13, 3.46], [0.67, 10.73, 10.21], [2.02, 3.7, 5.49], [5.49, 6.68, 9.15], [1.81, 6.98, 1.78], [8.57, 2.17, 7.67], [13.67, 1.38, 4.75], [11.14, 6.67, 7.83], [10.99, 7.52, 3.94], [10.19, 0.1, 3.75], [1.75, 12.57, 4.26], [2.47, 8.0, 11.38], [8.76, 11.45, 10.22], [4.17, 0.73, 3.95], [14.17, 3.25, 8.11]], "Te": [[8.22, 6.23, 12.19], [7.22, 8.87, 1.02], [9.46, 9.43, 14.25], [11.89, 3.85, 2.01], [13.36, 1.12, 11.97], [12.94, 6.5, 0.56], [0.54, 13.94, 8.0], [8.86, 4.2, 3.02], [5.68, 4.43, 5.17], [13.63, 13.08, 1.25], [5.44, 6.04, 2.9], [13.13, 11.8, 9.84], [4.56, 8.16, 0.02], [14.03, 8.78, 13.95], [7.99, 7.22, 9.31], [9.25, 1.86, 14.32], [5.08, 12.52, 5.55], [2.89, 9.29, 7.26], [2.9, 0.89, 8.12], [9.25, 13.83, 14.29], [2.5, 6.85, 6.02], [5.18, 5.88, 13.33], [11.17, 3.41, 10.52]]}}, "density": {"method": "The volume that VASP's r²SCAN+rVV10 gave after the learned potential's quench.", "known_error": "It was about 4% under the measured density in 32 chalcogenide glasses and films.", "g_per_cm3": 4.59}, "thermal_conductivity": {"method": "Calculated by the harmonic theory of Allen and Feldman, in r²SCAN+rVV10 without spin, by our plane-wave PAW DFT code. That relaxed the cell's atoms again at its volume, to 0.003 eV/Å, and found its force constants by perturbation theory, at 300 eV and Γ. They were interpolated to 4×4×4 wavevectors, with the long-ranged forces of the Born charges. A mode's diffusivity sums its couplings to the others by the heat flux, and we gave that sum's delta function a Gaussian's standard deviation of 0.36 meV, which is four spacings of the lower half of the modes. The modes have Bose–Einstein statistics, and the structure is frozen at every temperature. Anharmonicity, the long free paths of sound waves, any electrons' heat and a film's interfaces are left out.", "known_error": "It usually reads low, and it failed its check on changes. For about 35 chalcogenide glasses and films at room temperature, it gave a median of about 0.75 of the measured value, and 0.6 to 1.15 for eight in ten. Most bulk selenides read about 0.7, as did Ge₂Sb₂Te₅, the best-measured film, while one laboratory's films and two Te-rich glasses mostly read high. It followed the changes among bulk Ge–Ga–Se glasses, but among like tellurides it did worse than assuming none. Other temperatures are unchecked, and many such glasses soften or crystallise below 600 K.", "at_300_k_w_per_m_k": 0.127, "along_x_y_and_z_at_300_k_w_per_m_k": [0.157, 0.113, 0.11], "by_temperature_w_per_m_k": {"100 K": 0.115, "150 K": 0.121, "200 K": 0.124, "250 K": 0.126, "300 K": 0.127, "400 K": 0.127, "500 K": 0.128, "600 K": 0.128}}, "dielectric_response": {"method": "Perturbation theory in r²SCAN+rVV10 by our DFT code, on one shifted k-point, with the ions' part from the harmonic modes at Γ. One soft mode can dominate that part in a cell.", "known_error": "These weren't checked against measurements, and defect levels in a quenched cell's gap can inflate them. In 99 chalcogenide cells the electronic constant was a median 6% above that of a method in VASP, and the static one 9%. In this cell, the program warned that the k-points may be too few for this response.", "electronic_dielectric_constant": 9.02, "static_dielectric_constant": 16.4, "mean_born_charges_e": {"Ge": 2.42, "Se": -1.35, "Te": -0.07}}, "run_times": ["r²SCAN+rVV10 relaxation, perturbation theory with a field and Allen–Feldman sums in our DFT code (100 atoms): 1,236 s on 16 vCPUs (AMD EPYC)."]}